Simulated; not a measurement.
{"formula": "ZnIn2CrF6", "space_group": "I4/mmm", "property": "orbital make-up of the electronic states", "method": {"name": "r²SCAN+U (U = 1 eV on Cr), with Löwdin's projections of the states", "program": "our DFT code", "known_error": "In our tests on eleven compounds of Cr to Ni, VASP's U, which acts on other orbitals than our DFT code's, gave the d states 1 to 9 points more of the valence edge, in one made the lowest empty state another band's, and moved the d states' centre up by up to 0.4 eV and the anion's p down by up to 0.6 in the five where those were compared, while another choice of orbitals often changes a share by 10 to 60% of itself."}, "notes": ["Our DFT code projects the states on free atoms' orbitals, made orthogonal by Löwdin's method, and our own script averages over energy, so counts and shares are approximate.", "A shell's centre is the mean energy of the middle 80% of its filled states, over all its element's atoms, and its marks are the means around their 10% and 90% points. Its count includes its share of the bonds, so a formally empty shell has one too.", "What a shell has below the lowest energy that is counted, as in the 2s bands of N, O and F, is left out, so its count can be short.", "In our tests against measurement (in arXiv:1505.05245 and arXiv:2007.11150), r²SCAN put the d states of Zn and Cd 1.6 to 3.2 eV too high.", "Energies are from the valence-band top, and states are counted down to −12 eV, or −17 for Zn 3d and In 5s. A shell may have gaps between its marks, so its centre is a mean and needn't be a level. Weight in a distant band can pull a mark far out, and the centre too.", "The U lowers the filled states of the shell that it acts on and raises the empty ones, so these figures depend on its size.", "The shares of the highest filled and the lowest empty state are means over any states that are degenerate with them. Those within 0.3 eV can differ, since a flatter band nearby can outweigh that state.", "The rest of the states lies in shells that aren't named, such as most elements' outer s, or in no orbital, as between the atoms. Most metals' empty p shells aren't projected on, so their neighbours' counts and shares take in part of that weight.", "These states are calculated without spin–orbit coupling, which would split In 5p.", "The remaining notes are on the crystal's structure and ground state.", "In our tests on five chlorides and bromides, the gap in r²SCAN with a U was up to 1.5 eV too narrow. We have tested no fluoride, whose gap may be several eV too narrow.", "r²SCAN+U can choose the wrong magnetic order, or give one to a crystal that really has none."], "caution": "The crystal's structure or ground state is in some doubt; see the notes after the results.", "structure": {"cell": {"a": 5.75, "c": 8.913}, "sites": [["Zn", "2a", 0, 0, 0], ["In", "4d", 0, 0.5, 0.25], ["Cr", "2b", 0, 0, 0.5], ["F", "4e", 0, 0, 0.222], ["F", "8h", 0.2554, 0.2554, 0]], "relaxed_in": "r²SCAN+U (U = 1 eV on Cr)", "starting_structure": "a calculated one from the Alexandria database"}, "values": {"filled_shells": {"Zn 3d": {"electrons_per_atom": 10.0, "centre_eV": -6.25, "lower_mark_eV": -7.7, "upper_mark_eV": -4.2}, "In 5s": {"electrons_per_atom": 1.8, "centre_eV": -2.83, "lower_mark_eV": -6.8, "upper_mark_eV": -1.7}, "In 5p": {"electrons_per_atom": 0.5, "centre_eV": -5.64, "lower_mark_eV": -7.2, "upper_mark_eV": -2.5}, "Cr 3d": {"electrons_per_atom": 4.3, "centre_eV": -1.74, "lower_mark_eV": -6.4, "upper_mark_eV": -0.3}, "F 2p": {"electrons_per_atom": 5.7, "centre_eV": -5.76, "lower_mark_eV": -7.5, "upper_mark_eV": -4.2}}, "shares_within_0.3_eV_of_the_valence_band_top_percent": {"Cr 3d": 79, "F 2p": 11, "In 5s": 2, "In 5p": 1, "Zn 3d": 1, "the rest": 6}, "shares_within_0.3_eV_of_the_conduction_band_bottom_percent": {"In 5p": 45, "Cr 3d": 31, "F 2p": 5, "In 5s": 1, "the rest": 18}, "shares_of_the_highest_filled_state_percent": {"Cr 3d": 77, "F 2p": 15, "In 5s": 2, "Zn 3d": 2, "the rest": 5}, "shares_of_the_lowest_empty_state_percent": {"In 5p": 70, "Cr 3d": 8, "F 2p": 2, "the rest": 19}, "other_spins_edge_below_the_valence_band_top_eV": 1.44, "other_spins_edge_above_the_conduction_band_bottom_eV": 0.09, "top_and_bottom_have_opposite_spins": true}, "ground_state": {"method": "r²SCAN+U", "program": "our DFT code", "energy_above_hull_meV_per_atom": 99, "magnetic_order": "ferromagnetic", "kind_of_order_is_decided_in_this_method": false}, "notes_on_the_results": {"notes": ["The remaining notes are on the crystal's structure and ground state.", "The magnetic order is undecided, since the lowest states are too close to rank with confidence.", "The gap depends on the order: in r²SCAN+U and on the same k-points, another state, with opposed spins and no net moment, has a gap that is 0.15 eV wider.", "The electrons with a U may settle in several states, and this is the lowest that a search found in this cell."]}, "run_times": {"this_property": ["Our DFT code, r²SCAN+U single point with density of states (10 atoms, 6×6×6 k-mesh, 13×13×13 k-mesh for the density of states, spin-polarised): 25 s on 16 vCPUs (AMD EPYC)."]}}